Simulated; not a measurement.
{"formula": "Mg(BF4)2", "space_group": "C2/m", "property": "infrared spectrum", "method": {"name": "r²SCAN+rVV10, from the harmonic vibrations at Γ and the Born charges, with the response to a field in r²SCAN", "program": "dft", "known_error": "In our tests of r²SCAN on 200 measured infrared and Raman lines of 41 crystals, half of the frequencies were within 1.6% and nine in ten within 7%, soft ones worst, but no intensity was compared with a measurement."}, "notes": ["By symmetry, the optical modes are 9Ag + 6Bg, seen in Raman spectra alone; and 6Au + 9Bu, seen in infrared spectra alone.", "Only a few kinds of bond are examined in naming a mode's motion, so it may also stretch others.", "The lines are at their harmonic, transverse frequencies. Stability away from Γ wasn't calculated. Intensities are areas, averaged over directions and for a mole of the formula as it's written. A relative one has the largest as 100, and is null where symmetry forbids the line. Brackets give the direction of the field that is absorbed. Only the main shares of the kinetic energy are given.", "The remaining notes are on the crystal's structure and ground state.", "The gap of a halide in r²SCAN+rVV10 is typically 25 to 35% too narrow, by our tests."], "caution": "Some of these results are doubtful; see the notes after them.", "values": {"infrared_active_lines": 15, "strongest_line_cm-1": 953, "its_intensity_km_per_mol": 1323, "total_intensity_km_per_mol": 4848, "highest_polar_longitudinal_frequency_cm-1": 1320, "lines": [{"frequency_cm-1": 41, "symmetry": "Bg", "relative_intensity": null, "raman_active": true, "kinetic_energy": "F 97%", "motion": "turns BF₄ groups"}, {"frequency_cm-1": 48, "symmetry": "Ag", "relative_intensity": null, "raman_active": true, "kinetic_energy": "F 98%", "motion": "turns BF₄ groups"}, {"frequency_cm-1": 78, "symmetry": "Bg", "relative_intensity": null, "raman_active": true, "kinetic_energy": "F 100%", "motion": "turns BF₄ groups"}, {"frequency_cm-1": 118, "symmetry": "Bu (⊥ b)", "relative_intensity": 0, "raman_active": false, "kinetic_energy": "F 99%", "motion": "turns BF₄ groups"}, {"frequency_cm-1": 131, "symmetry": "Au (∥ b)", "relative_intensity": 0, "raman_active": false, "kinetic_energy": "F 99%", "motion": "turns BF₄ groups"}, {"frequency_cm-1": 144, "symmetry": "Au (∥ b)", "relative_intensity": 0, "raman_active": false, "kinetic_energy": "F 99%", "motion": "turns BF₄ groups"}, {"frequency_cm-1": 183, "symmetry": "Ag", "relative_intensity": null, "raman_active": true, "kinetic_energy": "F 91%", "motion": "shifts BF₄ groups"}, {"frequency_cm-1": 201, "symmetry": "Bg", "relative_intensity": null, "raman_active": true, "kinetic_energy": "F 93%", "motion": "shifts BF₄ groups"}, {"frequency_cm-1": 203, "symmetry": "Ag", "relative_intensity": null, "raman_active": true, "kinetic_energy": "F 88%", "motion": "shifts BF₄ groups"}, {"frequency_cm-1": 311, "symmetry": "Bu (⊥ b)", "relative_intensity": 24, "raman_active": false, "kinetic_energy": "Mg 78%, F 22%", "motion": "stretches Mg–F"}, {"frequency_cm-1": 317, "symmetry": "Au (∥ b)", "relative_intensity": 16, "raman_active": false, "kinetic_energy": "Mg 55%, F 45%"}, {"frequency_cm-1": 349, "symmetry": "Ag", "relative_intensity": null, "raman_active": true, "kinetic_energy": "F 100%", "motion": "bends BF₄ groups"}, {"frequency_cm-1": 349, "symmetry": "Bu (⊥ b)", "relative_intensity": 15, "raman_active": false, "kinetic_energy": "Mg 70%, F 30%", "motion": "stretches Mg–F"}, {"frequency_cm-1": 353, "symmetry": "Bu (⊥ b)", "relative_intensity": 3, "raman_active": false, "kinetic_energy": "F 89%", "motion": "bends BF₄ groups"}, {"frequency_cm-1": 361, "symmetry": "Bg", "relative_intensity": null, "raman_active": true, "kinetic_energy": "F 100%", "motion": "bends BF₄ groups"}, {"frequency_cm-1": 362, "symmetry": "Au (∥ b)", "relative_intensity": 8, "raman_active": false, "kinetic_energy": "F 82%, Mg 17%", "motion": "bends BF₄ groups"}, {"frequency_cm-1": 501, "symmetry": "Bu (⊥ b)", "relative_intensity": 1, "raman_active": false, "kinetic_energy": "F 84%", "motion": "bends BF₄ groups"}, {"frequency_cm-1": 507, "symmetry": "Ag", "relative_intensity": null, "raman_active": true, "kinetic_energy": "F 90%", "motion": "bends BF₄ groups"}, {"frequency_cm-1": 546, "symmetry": "Bg", "relative_intensity": null, "raman_active": true, "kinetic_energy": "F 92%", "motion": "bends BF₄ groups"}, {"frequency_cm-1": 551, "symmetry": "Ag", "relative_intensity": null, "raman_active": true, "kinetic_energy": "F 93%", "motion": "bends BF₄ groups"}, {"frequency_cm-1": 571, "symmetry": "Au (∥ b)", "relative_intensity": 2, "raman_active": false, "kinetic_energy": "F 80%", "motion": "bends BF₄ groups"}, {"frequency_cm-1": 573, "symmetry": "Bu (⊥ b)", "relative_intensity": 1, "raman_active": false, "kinetic_energy": "F 82%", "motion": "bends BF₄ groups"}, {"frequency_cm-1": 803, "symmetry": "Bu (⊥ b)", "relative_intensity": 9, "raman_active": false, "kinetic_energy": "F 97%", "motion": "stretches B–F symmetrically"}, {"frequency_cm-1": 815, "symmetry": "Ag", "relative_intensity": null, "raman_active": true, "kinetic_energy": "F 99%", "motion": "stretches B–F symmetrically"}, {"frequency_cm-1": 936, "symmetry": "Bg", "relative_intensity": null, "raman_active": true, "kinetic_energy": "B 81%, F 19%", "motion": "stretches B–F antisymmetrically"}, {"frequency_cm-1": 949, "symmetry": "Ag", "relative_intensity": null, "raman_active": true, "kinetic_energy": "B 82%, F 18%", "motion": "stretches B–F antisymmetrically"}, {"frequency_cm-1": 953, "symmetry": "Bu (⊥ b)", "relative_intensity": 100, "raman_active": false, "kinetic_energy": "B 80%, F 20%", "motion": "stretches B–F antisymmetrically"}, {"frequency_cm-1": 966, "symmetry": "Au (∥ b)", "relative_intensity": 98, "raman_active": false, "kinetic_energy": "B 80%, F 19%", "motion": "stretches B–F antisymmetrically"}, {"frequency_cm-1": 1207, "symmetry": "Bu (⊥ b)", "relative_intensity": 88, "raman_active": false, "kinetic_energy": "B 74%, F 26%", "motion": "stretches B–F antisymmetrically"}, {"frequency_cm-1": 1230, "symmetry": "Ag", "relative_intensity": null, "raman_active": true, "kinetic_energy": "B 77%, F 23%", "motion": "stretches B–F antisymmetrically"}]}, "structure": {"cell": {"a": 8.75, "b": 5.094, "c": 5.433, "beta": 89.83}, "sites": [["Mg", "2a", 0, 0, 0], ["B", "4i", 0.3407, 0, 0.2979], ["F", "4i", 0.2017, 0, 0.1639], ["F", "4i", 0.3171, 0, 0.543], ["F", "8j", 0.0748, 0.2758, 0.777]], "relaxed_in": "r²SCAN+rVV10", "starting_structure": "a calculated one, made by putting other elements into a structure from the Materials Project or the Crystallography Open Database and relaxing it with the learned potential PET-OMat"}, "ground_state": {"method": "r²SCAN+rVV10", "program": "dft", "energy_above_hull_meV_per_atom": 0, "magnetic_order": "none"}, "notes_on_the_results": {"notes": ["The second strongest line, at 966 cm⁻¹, is 98% as strong as the strongest, so a small error could make them change places.", "The Born charges, as means over directions and each element's atoms, are 2.19 for Mg, 2.39 for B and −0.87 for F. A line's dipole needn't follow from the mean Born charges, since their principal values run from −1.60 to −0.55 for F."]}, "run_times": {"this_property": ["r²SCAN+rVV10 finite-difference Γ-point phonons with their ground state (11 atoms, 72 k-points): 30 s on 16 vCPUs (AMD EPYC).", "r²SCAN DFPT permittivity and Born charges with their ground state (11 atoms, 72 k-points, further k-points of its own for the field's response): 6 s on 16 vCPUs (AMD EPYC).", "Together these used 9.6 vCPU-minutes."]}}